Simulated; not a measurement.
{"formula": "Y2IrO6", "space_group": "P2_1/c", "property": "dielectric response", "method": {"name": "r²SCAN finite displacements for the vibrations and the Born charges, by forces and Berry phases, and HSE06 perturbation theory for the electronic permittivity, at 0 K, in its magnetic order", "program": "dft", "known_error": "In our tests of this method on magnetic insulators in which HSE06 gave a value, most of them with a U, the electronic permittivity was typically 5% from the measured one (12 crystals, whose mean errors reached 10%), and the static one typically 7% (15, many measured at room temperature, whose mean errors reached 21%), but no tested crystal had a moment on a 4d or 5d metal."}, "notes": ["Perturbation theory here doesn't take r²SCAN with spin, so the electronic permittivity is HSE06's, on the same structure.", "The indices and the reflectance, at normal incidence, hold well below the gap and above the vibrations, and the polarisability is by Clausius and Mossotti's relation. A single permittivity is a mean over directions, and the single index and the reflectance follow from the mean electronic permittivity. The principal indices are listed lowest first, and the birefringence is their spread.", "Tensors have x along a and y in the plane of a and b, and a Born tensor is that of the atom at its site's listed position, with a row for each direction of the field. An element's sites are numbered in the structure's order.", "The listed frequencies are harmonic, at Γ and transverse, with each degenerate set given once. Stability away from Γ wasn't calculated.", "The values leave out spin–orbit coupling.", "The remaining notes are on the crystal's structure and ground state.", "The magnetic orders were compared without spin–orbit coupling, which is strong on Ir, and can change which is lowest.", "r²SCAN can choose the wrong magnetic order, or give one to a crystal that really has none."], "caution": "Some of these results are doubtful; see the notes after them.", "values": {"static_permittivity": 16.0, "electronic_permittivity": 5.13, "ionic_permittivity": 10.9, "refractive_index": 2.26, "principal_refractive_indices": [2.223, 2.276, 2.292], "birefringence": 0.068, "reflectance_below_the_gap": 0.15, "electronic_polarisability_Å3_per_formula_unit": 16.2, "static_permittivity_tensor": [[17.0, 0, 0.8], [0, 14.6, 0], [0.8, 0, 16.5]], "electronic_permittivity_tensor": [[5.09, 0, 0.15], [0, 5.18, 0], [0.15, 0, 5.1]], "born_charges_e": [{"site": "Y", "mean": 4.0, "tensor": [[4.07, 0.03, 0.49], [-0.43, 4.24, -0.33], [-0.1, -1.0, 3.68]]}, {"site": "Ir", "mean": 6.25, "tensor": [[6.6, -0.39, -0.25], [-0.71, 6.01, 0.35], [0.77, -0.38, 6.14]]}, {"site": "O1", "mean": -2.35, "tensor": [[-2.34, -0.31, 0.83], [-0.37, -2.05, -0.7], [0.82, -0.72, -2.64]]}, {"site": "O2", "mean": -2.47, "tensor": [[-1.99, 0.53, -0.75], [0.51, -3.41, 1.17], [-0.67, 1.08, -2.02]]}, {"site": "O3", "mean": -2.3, "tensor": [[-3.04, -0.14, -0.44], [-0.3, -1.78, -0.51], [-0.44, -0.15, -2.08]]}], "infrared_active_frequencies_cm-1": [77, 93, 103, 139, 165, 179, 186, 201, 207, 283, 288, 312, 327, 337, 350, 369, 371, 397, 435, 457, 519, 581, 586, 599, 618, 627, 678], "permittivity_that_each_adds": [0.0, 0.1, 0.0, 0.0, 1.4, 1.53, 0.31, 0.72, 0.67, 0.1, 0.43, 0.97, 0.46, 0.22, 0.2, 0.12, 0.53, 0.85, 0.14, 0.66, 0.06, 0.46, 0.35, 0.38, 0.03, 0.2, 0.02], "other_optical_frequencies_cm-1": [105, 124, 137, 146, 161, 189, 224, 249, 274, 279, 297, 323, 379, 398, 432, 440, 469, 527, 571, 597, 611, 617, 694, 719], "highest_polar_longitudinal_frequency_cm-1": 733}, "structure": {"cell": {"a": 5.304, "b": 5.824, "c": 8.869, "beta": 121.13}, "sites": [["Y", "4e", 0.2963, 0.0884, 0.7573], ["Ir", "2a", 0, 0, 0], ["O", "4e", 0.0809, 0.0678, 0.2321], ["O", "4e", 0.2326, 0.7229, 0.0841], ["O", "4e", 0.3506, 0.1664, 0.0524]], "relaxed_in": "r²SCAN", "starting_structure": "a calculated one from the Alexandria database"}, "ground_state": {"method": "r²SCAN", "program": "dft", "energy_above_hull_meV_per_atom": 38, "magnetic_order": "antiferromagnetic"}, "notes_on_the_results": {"notes": ["Of the 10.9 that the ions add to the mean permittivity, 1.53 comes from the vibration at 179 cm⁻¹ (kinetic energy 59% Y, 27% Ir and 13% O), 1.40 from that at 165 cm⁻¹ (56% Y and 36% Ir) and 0.97 from that at 312 cm⁻¹ (92% O). The polar vibrations' mean frequency, weighted by what each adds and taken over inverse squares, is 242 cm⁻¹. That leaves out those under 103 cm⁻¹, which together add only 0.10.", "The lowest optical vibration's kinetic energy is 50% Ir, 33% Y and 17% O, and the highest one's 100% O.", "Where the gap without exact exchange is narrow or closed, as it is here, HSE06's electronic permittivity can be far off.", "The structure's symmetry forbids piezoelectricity.", "For comparison, the crystal was relaxed again and calculated wholly in PBEsol, with a U of 2.5 eV on Ir. Its volume there is 2.3% smaller. That gives a mean electronic permittivity of 8.44 and a static one of 19.5, with the lowest vibration at 75 cm⁻¹. That relaxation, and any run in PBEsol with phonons or Berry phases, count in this record's times, but not in its values.", "The remaining notes are on the crystal's structure and ground state.", "Without a U, the gap in r²SCAN of a compound with moments on an open d shell can be several times too narrow."]}, "run_times": {"this_property": ["r²SCAN finite-difference Γ-point phonons with their ground state (18 atoms, 168 k-points, spin-polarised): 30 min on 16 vCPUs (AMD EPYC).", "r²SCAN single point with Berry-phase polarisation, 28 runs (18 atoms, 245 k-points, spin-polarised): 1.9 to 3.7 min each on 16 vCPUs (AMD EPYC), summing to 74 min.", "HSE06 single point (18 atoms, 36 k-points, spin-polarised): 48 s on 16 vCPUs (AMD EPYC).", "HSE06 DFPT permittivity and Born charges with their ground state (18 atoms, 36 k-points, spin-polarised): 25 min on 32 vCPUs (AMD EPYC).", "PBEsol+U single point, 7 runs (18 atoms, spin-polarised): from 7 s (24 k-points, light settings) to 21 s (40 k-points) on 4 vCPUs (AMD EPYC), summing to 83 s.", "PBEsol+U single point, 2 runs (18 atoms, spin-polarised): 24 s (192 k-points) and 25 s (168 k-points) on 16 vCPUs (AMD EPYC).", "PBEsol+U relaxation (18 atoms, 90 k-points, spin-polarised, 8 steps): 25 s on 16 vCPUs (AMD EPYC).", "PBEsol+U search for the lowest filling of the orbitals (18 atoms, 12 k-points, spin-polarised, light settings): 7 s on 4 vCPUs (AMD EPYC).", "PBEsol+U single point with band energies, 3 runs (18 atoms, 168 k-points, spin-polarised): from 18 s (bands at 44 k-points) to 36 s (bands at 276 k-points) on 16 vCPUs (AMD EPYC), summing to 72 s.", "PBEsol+U DFPT Γ-point phonons, permittivity and Born charges with their ground state (18 atoms, 168 k-points, 384-point k-mesh for the field's response in a reduced basis, spin-polarised): 46 min on 32 vCPUs (AMD EPYC).", "Together these used 67 vCPU-hours."]}}